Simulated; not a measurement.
{"formula": "NiRhTeO6", "space_group": "P4_2nm", "property": "orbital make-up of the electronic states", "method": {"name": "r²SCAN+U (U = 2.4 eV on Ni), with Löwdin's projections of the states", "program": "our DFT code", "known_error": "In our tests on eleven compounds of Cr to Ni, VASP's U, which acts on other orbitals than our DFT code's, gave the d states 1 to 9 points more of the valence edge, in one made the lowest empty state another band's, and moved the d states' centre up by up to 0.4 eV and the anion's p down by up to 0.6 in the five where those were compared, while another choice of orbitals often changes a share by 10 to 60% of itself."}, "notes": ["Our DFT code projects the states on free atoms' orbitals, made orthogonal by Löwdin's method, and our own script averages over energy, so counts and shares are approximate.", "A shell's centre is the mean energy of the middle 80% of its filled states, over all its element's atoms, and its marks are the means around their 10% and 90% points. Its count includes its share of the bonds, so a formally empty shell has one too.", "What a shell has below the lowest energy that is counted, as in the 2s bands of N, O and F, is left out, so its count can be short.", "Energies are from the valence-band top, and states are counted down to −12 eV, or −17 for Te 5s. A shell may have gaps between its marks, so its centre is a mean and needn't be a level. Weight in a distant band can pull a mark far out, and the centre too.", "The U lowers the filled states of the shell that it acts on and raises the empty ones, so these figures depend on its size.", "The shares of the highest filled and the lowest empty state are means over any states that are degenerate with them. Those within 0.3 eV can differ, since a flatter band nearby can outweigh that state.", "The rest of the states lies in shells that aren't named, such as most elements' outer s, or in no orbital, as between the atoms. Most metals' empty p shells aren't projected on, so their neighbours' counts and shares take in part of that weight.", "These states are calculated without spin–orbit coupling, which would split Te 5p.", "The remaining notes are on the crystal's structure and ground state.", "The magnetic orders were compared without spin–orbit coupling, which is strong on Rh, and can change which is lowest.", "r²SCAN+U can choose the wrong magnetic order, or give one to a crystal that really has none."], "caution": "The crystal's structure or ground state is in some doubt; see the notes after the results.", "structure": {"cell": {"a": 4.571, "c": 9.202}, "sites": [["Ni", "2a", 0, 0, 0], ["Rh", "2a", 0, 0, 0.3333], ["Te", "2a", 0, 0, 0.667], ["O", "4c", 0.1907, 0.1907, 0.5031], ["O", "4c", 0.1962, 0.1962, 0.8298], ["O", "4c", 0.2003, 0.2003, 0.1677]], "relaxed_in": "r²SCAN+U (U = 2.4 eV on Ni)", "starting_structure": "a calculated one from the Alexandria database"}, "values": {"filled_shells": {"Ni 3d": {"electrons_per_atom": 8.1, "centre_eV": -3.04, "lower_mark_eV": -5.9, "upper_mark_eV": -1.3}, "Rh 4d": {"electrons_per_atom": 6.9, "centre_eV": -3.38, "lower_mark_eV": -7.0, "upper_mark_eV": -0.6}, "Te 5s": {"electrons_per_atom": 0.8, "centre_eV": -10.78, "lower_mark_eV": -11.3, "upper_mark_eV": -5.5}, "Te 5p": {"electrons_per_atom": 1.3, "centre_eV": -6.7, "lower_mark_eV": -8.0, "upper_mark_eV": -3.0}, "O 2p": {"electrons_per_atom": 5.0, "centre_eV": -3.99, "lower_mark_eV": -7.3, "upper_mark_eV": -1.3}}, "shares_within_0.3_eV_of_the_valence_band_top_percent": {"O 2p": 47, "Rh 4d": 45, "Ni 3d": 5, "Te 5p": 1, "the rest": 2}, "shares_within_0.3_eV_of_the_conduction_band_bottom_percent": {"Rh 4d": 52, "O 2p": 41, "Ni 3d": 4, "Te 5p": 1, "the rest": 2}, "shares_of_the_highest_filled_state_percent": {"O 2p": 49, "Rh 4d": 47, "Ni 3d": 3, "the rest": 1}, "shares_of_the_lowest_empty_state_percent": {"Rh 4d": 53, "O 2p": 38, "Ni 3d": 5, "Te 5p": 1, "the rest": 2}, "other_spins_edge_below_the_valence_band_top_eV": 0.15, "other_spins_edge_above_the_conduction_band_bottom_eV": 0.83, "top_and_bottom_have_opposite_spins": false}, "ground_state": {"method": "r²SCAN+U", "program": "our DFT code", "energy_above_hull_meV_per_atom": 20, "magnetic_order": "ferromagnetic", "kind_of_order_is_decided_in_this_method": false}, "notes_on_the_results": {"notes": ["The remaining notes are on the crystal's structure and ground state.", "The magnetic order is undecided, since the lowest states are too close to rank with confidence.", "The gap depends on the order: in r²SCAN+U and on the same k-points, another state, with opposed spins and no net moment, has a gap that is 0.07 eV wider.", "The electrons with a U may settle in several states, and this is the lowest that a search found in this cell.", "The crystal has moments on Rh, which has no U, and in our tests on such compounds so narrow a gap in r²SCAN+U was typically a seventh of HSE06's."]}, "run_times": {"this_property": ["Our DFT code, r²SCAN+U single point with density of states (18 atoms, 196 k-points, 864-point k-mesh for the density of states, spin-polarised): 80 s on 16 vCPUs (AMD EPYC)."]}}